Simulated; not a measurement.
{"formula": "MnGaGe", "space_group": "P4/nmm", "property": "phonon-limited electrical resistivity", "method": {"name": "Harmonic phonons and their coupling to each spin's electrons by linear response in PBEsol, without spin–orbit coupling, and then the Boltzmann equation with the spins held in the ground state's order, whose result our own script scales to the converged plasma energies", "program": "dft", "known_error": "It leaves out magnons and disorder of the spins, and in our tests it gave 0.24 to 0.79 times the measured resistivities of seven magnets that are ordered at 300 K, and Fe's current a polarisation of 21%, against 77% measured in a film (arXiv:2412.20531)."}, "notes": ["The mesh of phonons stands for a supercell 12 Å wide.", "Magnons and disorder of the spins are left out. They add to the resistivity and mix the two spins' currents, the more so the nearer the ordering temperature is, which isn't calculated here.", "A magnet's phonons are interpolated plainly, with no correction from the mesh for the Fermi surface, which can put λ a fifth or more off.", "These numbers are for spins that are held in order, which can itself make directions differ. If the real crystal orders only below 300 K, or not at all, then at 300 K its current isn't polarised, and any disordered moments may scatter more than the phonons do.", "It's in PBEsol since the DFT code's linear response in r²SCAN doesn't take magnets.", "The remaining notes are on the crystal's structure and ground state.", "r²SCAN can give a metal moments that are too large, or that the real one lacks, and can choose the wrong order.", "r²SCAN's large moments on Mn made several metals' volumes over 5% too large in our tests."], "caution": "Some of these results are doubtful; see the notes after them.", "structure": {"origin_choice": 2, "cell": {"a": 4.055, "c": 5.904}, "sites": [["Mn", "2a", 0.75, 0.25, 0], ["Ga", "2c", 0.25, 0.25, 0.2995], ["Ge", "2c", 0.25, 0.25, 0.7227]], "relaxed_in": "r²SCAN", "starting_structure": "a calculated one from the Materials Project"}, "values": {"resistivity_300K_microohm_cm": 88, "resistivity_by_axis_300K_microohm_cm": {"a": 100, "c": 68}, "current_weighted_mean_free_path_300K_nm": 2.1, "size_of_the_currents_spin_polarisation_percent": 0, "carriers_by_spin": {"each": {"plasma_energy_eV": 2.3, "states_at_fermi_level_per_eV_per_atom": 0.35, "electron_phonon_coupling_lambda": 0.75, "transport_electron_phonon_coupling": 0.86}}}, "measured": ["The measured Curie temperature is 458 K, by magnetic measurements (Street et al., Journal of Applied Physics, 1973)."], "ground_state": {"method": "r²SCAN", "program": "dft", "energy_above_hull_meV_per_atom": 41, "magnetic_order": "antiferromagnetic"}, "notes_on_the_results": {"notes": ["The values aren't for the structure given, but for the one to which it relaxes again in PBEsol, where its volume is 8.2% smaller. The moments within its atoms' spheres are 33% below the ground state's.", "The resistivity that is given without an axis is the inverse of the conductivity's mean over directions, any mean free path is a mean too, and each plasma energy a root mean square. The mean free path is so short that a real crystal's resistivity would begin to saturate.", "The two spins conduct alike along every direction, so the current isn't polarised.", "Any mean free path isn't scaled to the converged plasma energies, and its convergence wasn't checked. With an eighth of the points on the mesh for the Fermi surface, the resistivity differs by up to 5%. For any spin that carries much of the current, the full mesh's density of states is within 3% of the converged one. The phonons' own mesh wasn't refined. At q = (0.5, 0, 0), q = (0.5, 0, 0.5), q = (0.5, 0.5, 0) and q = (0.5, 0.5, 0.5) in the reciprocal axes of the cell that is given, where a distortion would double the primitive cell, the phonons are merely interpolated, so an instability there could be missed.", "In PBEsol the crystal relaxed again to a volume 8% smaller than the ground state's. So a difference from a value for the structure given may be partly the structure's."]}, "run_times": {"this_property": ["PBEsol single point, 2 runs (6 atoms, spin-polarised): 6 s (96 k-points) and 20 s (972 k-points) on 4 vCPUs (AMD EPYC).", "PBEsol relaxation (6 atoms, 392 k-points, spin-polarised, 7 steps): 22 s on 4 vCPUs (AMD EPYC).", "PBEsol DFPT electron–phonon coupling with its ground state and Boltzmann resistivity (6 atoms, 486 k-points, 18-point q-mesh, 9,216-point fine k- and q-mesh, spin-polarised): 23 min on 60 vCPUs (Intel Xeon).", "Together these used 23 vCPU-hours."]}}